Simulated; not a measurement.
{"formula": "HfVAl2", "space_group": "P4/mmm", "property": "magnetocrystalline anisotropy and orbital moments", "method": {"name": "r²SCAN with spin–orbit coupling, in the projected form, by second variation, summed by tetrahedra", "program": "dft", "known_error": "On 20 ferromagnetic metals in our tests, given their measured structures and orders, it had the measured easy direction for 16 and the anisotropy constant within a factor of two for 10, but another order can reverse its sign. r²SCAN has no unique form for spins that can tilt. On 60 random magnets with small cells, in the DFT code but with smearing, older PAW data and coarser k-meshes, the spin–orbit part in its multicollinear form, which we trust less, differed from the projected form's by a median of 21%, and had the other sign for 6. In the projected form, second variation came within 10% of self-consistent runs for 56 of the 58 of those that had both."}, "notes": ["With so heavy an element, second variation can be a third off a self-consistent result.", "The anisotropy is for 0 K, and includes the dipolar energy. We haven't tested the orbital moments against measurements.", "The remaining notes are on the crystal's structure and ground state.", "r²SCAN can give a metal moments that are too large, or that the real one lacks, and can choose the wrong order."], "structure": {"cell": {"a": 4.028, "c": 4.104}, "sites": [["Hf", "1a", 0, 0, 0], ["V", "1c", 0.5, 0.5, 0], ["Al", "2e", 0, 0.5, 0.5]], "relaxed_in": "r²SCAN", "starting_structure": "a calculated one from the Alexandria database"}, "values": {"anisotropy_constant_MJ_per_m3": -0.57, "anisotropy_energy_meV_per_magnetic_atom": -0.24, "easy_plane_at_right_angles_to": "c", "direction_is_clear_of_the_k_point_error": true, "orbital_moments_μB": {"spins along c": {"Hf": -0.017, "V": -0.061}, "spins along a": {"Hf": -0.021, "V": -0.057}}}, "ground_state": {"method": "r²SCAN", "program": "dft", "energy_above_hull_meV_per_atom": 114, "magnetic_order": "antiferromagnetic"}, "notes_on_the_results": {"notes": ["In the calculated order, spins are parallel out to 4.03 Å, and opposed in all of the V–V pairs at 4.10 Å and in none at 5.70 Å. The real crystal's pattern can be another.", "Spin–orbit coupling is added to the collinear state by second variation. In r²SCAN the spin moments within atomic spheres are Hf ±0.25, V ±1.46 μB.", "The spins lie in the plane at right angles to c. Along c they cost 0.238 meV per magnetic atom more, so K = −0.57 MJ/m³, to within about 0.04 from the k-points and how they are summed.", "In meV per magnetic atom, the energy along a less that along c is made of −0.264 from spin–orbit coupling in second variation with smearing, +0.029 from removing the smearing and −0.003 from the dipolar fields between the atoms (without a sample's shape). Half the change in each element's spin–orbit energy is Hf −0.234, V −0.036, Al +0.001. That splits what two elements cause together equally between them, and would add up to the first part if second order were exact.", "Orbital moments are means over a site's atoms, projected on orthogonalised (Löwdin) atomic orbitals, in second variation, and positive where parallel to the atom's spin.", "The dipolar part is summed over the spin density of the run without spin–orbit coupling. It leaves out each atom's field on itself, taking an atom to be all the points that lie nearest to it. With touching spheres as the atoms, it would be −0.001 meV per magnetic atom, in place of −0.003.", "In its projected form, r²SCAN sees the spin density only along the direction that is being tested, so a tilt of the spins away from that direction has no exchange field.", "The finest k-mesh has 3,240 points. The directions' energies are summed on it by tetrahedra, which have no smearing but converge more slowly with the k-mesh. The density, the spin and orbital moments and the elements' shares have a Gaussian smearing of 0.1 eV. The PAW data and the cutoff, of 429 eV, are the defaults of the DFT code."]}, "run_times": {"this_property": ["r²SCAN single point (8 atoms, 405 k-points, spin-polarised): 10 s on 4 vCPUs (Intel Xeon).", "NumPy and SciPy, dipolar sum over the spin density: 2 s on 4 vCPUs (Intel Xeon).", "r²SCAN single point with force-theorem magnetic anisotropy, continued from the converged state (8 atoms, 405 k-points, 3,240-point k-mesh for the non-self-consistent bands, spin-polarised): 1.7 min on 4 vCPUs (Intel Xeon).", "Together these used 7.7 vCPU-minutes."]}}